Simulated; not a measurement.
{"formula": "BaTe6", "space_group": "P2_1/m", "property": "orbital make-up of the electronic states", "method": {"name": "r²SCAN+rVV10, with Löwdin's projections of the states", "program": "our DFT code", "known_error": "In our tests on 61 crystals, our DFT code and VASP agreed within 0.05 eV on a centre and 1 point on a share nine times in ten, but another choice of orbitals often changes a share by 10 to 60% of itself, and typically moves a centre by 0.1 eV, or by 0.3 for an early metal's d and 0.7 for a metal's p."}, "notes": ["Our DFT code projects the states on free atoms' orbitals, made orthogonal by Löwdin's method, and our own script averages over energy, so counts and shares are approximate.", "A shell's centre is the mean energy of the middle 80% of its filled states, over all its element's atoms, and its marks are the means around their 10% and 90% points. Its count includes its share of the bonds, so a formally empty shell has one too.", "Energies are from the Fermi level, and states are counted down to −17 eV. A shell may have gaps between its marks, so its centre is a mean and needn't be a level. Weight in a distant band can pull a mark far out, and the centre too.", "Densities of states are of both spins, and are converged to about 5%, except beside narrow peaks and in dips. Those at the Fermi level are averaged over about 0.1 eV, so beside a steep edge they take in its tail.", "The rest of the states lies in shells that aren't named, such as most elements' outer s, or in no orbital, as between the atoms. Most metals' empty p shells aren't projected on, so their neighbours' counts and shares take in part of that weight.", "The empty d shell of Ba is projected on for the shares, and not for the counts.", "The d shell of Ba is wide enough to take in part of the neighbours' states, so its weight at the Fermi level can be too high.", "These states are calculated without spin–orbit coupling, which would split Ba 5p and Te 5p."], "structure": {"cell": {"a": 6.424, "b": 6.187, "c": 13.047, "beta": 101.02}, "sites": [["Ba", "2e", 0.1416, 0.25, 0.3735], ["Te", "2e", 0.0259, 0.25, 0.0254], ["Te", "2e", 0.1518, 0.25, 0.6832], ["Te", "2e", 0.3811, 0.25, 0.8925], ["Te", "2e", 0.6606, 0.25, 0.7015], ["Te", "2e", 0.6604, 0.25, 0.1249], ["Te", "2e", 0.6892, 0.25, 0.4898]], "relaxed_in": "r²SCAN+rVV10", "starting_structure": "a calculated one from the Open Quantum Materials Database"}, "values": {"filled_shells": {"Ba 5p": {"electrons_per_atom": 6.0, "centre_eV": -13.51, "lower_mark_eV": -13.8, "upper_mark_eV": -12.8}, "Te 5s": {"electrons_per_atom": 1.9, "centre_eV": -11.09, "lower_mark_eV": -13.2, "upper_mark_eV": -7.3}, "Te 5p": {"electrons_per_atom": 4.3, "centre_eV": -2.7, "lower_mark_eV": -6.0, "upper_mark_eV": -0.7}}, "states_at_the_fermi_level_per_eV_per_atom": 0.27, "mean_states_per_eV_per_atom_in_ranges_from_the_fermi_level": {"−1.5 to 0 eV": 0.72, "−0.3 to 0 eV": 0.4, "0 to 0.3 eV": 0.21, "0 to 1.5 eV": 0.38}, "shares_at_the_fermi_level_percent": {"Te 5p": 91, "Te 5s": 4, "Ba 5d": 2, "the rest": 3}, "states_at_the_fermi_level_per_eV_per_atom_of_its_element": {"Ba 5d": 0.045, "Te 5s": 0.012, "Te 5p": 0.28}}, "ground_state": {"method": "r²SCAN+rVV10", "program": "our DFT code", "energy_above_hull_meV_per_atom": 111, "magnetic_order": "none"}, "notes_on_the_results": {"notes": ["Within 1.5 eV of the Fermi level the density of states, per eV and atom and averaged over about 0.1 eV, is highest (0.96) at the lower end of that range. Within 1.5 eV of the Fermi level it is lowest (0.19) at +0.25 eV."]}, "run_times": {"this_property": ["Our DFT code, r²SCAN+rVV10 single point with density of states, 2 runs (14 atoms, 108 k-points, 605-point k-mesh for the density of states): 66 to 84 s each on 16 vCPUs (AMD EPYC).", "Of these, the runs added for the analysis of the shells (methods run: r²SCAN+rVV10) used 22 vCPU-minutes.", "Of these, the runs added for the analysis of the Fermi level (methods run: r²SCAN+rVV10) used 18 vCPU-minutes.", "A calculation may also rest on runs that weren't added for it."]}}